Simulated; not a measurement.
{"formula": "BaCuSiTe3", "space_group": "Pc", "property": "band gap", "method": {"name": "HSE06, without phonons or spin–orbit coupling, but for the values that name the coupling", "program": "dft", "known_error": "In our tests on 80 compounds of Cu or Ag, HSE06 missed the measured gap by 0.35 eV on average, and was usually too narrow."}, "notes": ["HSE06's band edges were sought on its k-mesh, at points where the ground state's bands lie at or near their edges, and where its own levels pointed to a narrower gap. So a place that symmetry doesn't fix is usually taken from those bands, and is only rough.", "The change that spin–orbit coupling makes to the gap is from HSE06 made self-consistent with it.", "HSE06's band edges weren't searched for again with the coupling, so its gap with that may really be narrower.", "Coordinates of k are in the reciprocal axes of the conventional cell."], "caution": "The crystal's structure or ground state is in some doubt; see the notes after the results.", "values": {"band_gap_eV": 2.15, "gap_type": "indirect", "valence_top_at": "Γ", "conduction_bottom_at": "zone-boundary point k = (0.5, 0.5, 0)", "least_direct_gap_eV": 2.26, "least_direct_gap_at": "near k = (0, 0.17, 0)", "band_gap_with_spin_orbit_eV": 1.96, "least_direct_gap_with_spin_orbit_eV": 2.07}, "measured": ["Measured on CuBaSiTe3 (monoclinic): band gap 1.65 eV."], "structure": {"cell": {"a": 7.531, "b": 8.872, "c": 13.092, "beta": 121.74}, "sites": [["Ba", "2a", 0, 0.1275, 0], ["Ba", "2a", 0.3449, 0.3543, 0.4886], ["Cu", "2a", 0.6324, 0.4996, 0.8875], ["Cu", "2a", 0.8081, 0.1687, 0.6939], ["Si", "2a", 0.0887, 0.3537, 0.6963], ["Si", "2a", 0.341, 0.1674, 0.8032], ["Te", "2a", 0.1006, 0.0373, 0.2947], ["Te", "2a", 0.2947, 0.4246, 0.1929], ["Te", "2a", 0.4977, 0.0433, 0.6936], ["Te", "2a", 0.5876, 0.2866, 0.0041], ["Te", "2a", 0.819, 0.2508, 0.4914], ["Te", "2a", 0.8883, 0.4361, 0.7949]], "relaxed_in": "r²SCAN+rVV10", "starting_structure": "a calculated one from the Open Quantum Materials Database"}, "ground_state": {"method": "r²SCAN+rVV10", "program": "dft", "energy_above_hull_meV_per_atom": 14, "band_gap_eV": 1.64, "band_gap_with_spin_orbit_eV": 1.49, "magnetic_order": "none"}, "notes_on_the_results": {"notes": ["The remaining notes are on the crystal's structure and ground state.", "The ground state's band edges weren't searched for again with spin–orbit coupling, so its gap with that may be too wide."]}, "run_times": {"this_property": ["HSE06 single point with band energies (24 atoms, 12 k-points, bands at 10 k-points): 74 s on 32 vCPUs (AMD EPYC).", "HSE06 single point with band energies (24 atoms, 6 k-points, bands at 2 k-points): 34 s on 16 vCPUs (Intel Xeon).", "HSE06+SOC single point with band energies (24 atoms, 6 k-points, bands at 2 k-points): 4.0 min on 32 vCPUs (AMD EPYC).", "Together these used 2.9 vCPU-hours."]}}